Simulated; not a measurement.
{"formula": "Al(OH)3", "space_group": "P2_12_12_1", "property": "elastic stiffness", "method": {"name": "r²SCAN, from the stresses under strains of about 1% with the atoms relaxed, at 0 K", "program": "dft", "known_error": "In our tests of r²SCAN on semiconductors and insulators without moments, the bulk modulus was typically 6% from the measured one (167 crystals), and the shear modulus 4%, mostly too high (57)."}, "notes": ["The constants are the independent ones, in Voigt's notation, with x along a and y in the plane of a and b.", "The first three moduli are a polycrystal's, as Hill's means of Reuss's and Voigt's bounds, and they give the sound speeds and the Debye temperature. The hydrostatic bulk modulus is a single crystal's, in the limit of zero pressure. The minimum conductivity is Cahill's estimate of what vibrations alone would carry in the same solid fully disordered, at high temperature, and isn't the crystal's.", "An elastically stable crystal can still have unstable vibrations.", "The remaining notes are on the crystal's structure and ground state.", "The gap in r²SCAN is typically 20 to 30% too narrow, by our tests."], "values": {"bulk_modulus_GPa": 99.7, "shear_modulus_GPa": 93.6, "young_modulus_GPa": 214, "poisson_ratio": 0.14, "elastically_stable": true, "elastic_constants_GPa": {"C11": 200, "C12": 51.2, "C13": 23.1, "C22": 234, "C23": 24.6, "C33": 269, "C44": 79.9, "C55": 83.6, "C66": 110}, "density_g_per_cm3": 2.77, "hydrostatic_bulk_modulus_GPa": 99.4, "bulk_modulus_bounds_GPa": [99.4, 100], "shear_modulus_bounds_GPa": [92.3, 95.0], "universal_anisotropy_index": 0.15, "bulk_over_shear_modulus": 1.07, "young_moduli_along_x_y_z_GPa": [187, 220, 264], "linear_compressibilities_along_x_y_z_per_TPa": [3.85, 3.1, 3.11], "longitudinal_sound_speed_km_per_s": 9.01, "transverse_sound_speed_km_per_s": 5.82, "mean_sound_speed_km_per_s": 6.39, "debye_temperature_K": 1009, "minimum_lattice_thermal_conductivity_W_per_m_K": 3.2}, "measured": ["Measured on Al(OH)3 (phase not stated): bulk modulus 49 GPa.", "Measured on Al(OH)3 (bayerite, P21/c): density 2.53 g/cm³ (298 K).", "Measured on Al(OH)3 (phase not stated): density 2.42 g/cm³ (298 K, monoclinic).", "Measured on Al(OH)3 (phase not stated): density 2.53 g/cm³."], "structure": {"cell": {"a": 5.055, "b": 5.12, "c": 7.238}, "sites": [["Al", "4a", 0.2477, -0.0002, 0.4995], ["O", "4a", 0.07, 0.3163, 0.4373], ["O", "4a", 0.0826, 0.3194, 0.0569], ["O", "4a", 0.1352, 0.0357, 0.75], ["H", "4a", 0.0362, 0.1987, 0.7531], ["H", "4a", 0.0779, 0.3294, 0.3017], ["H", "4a", 0.2112, 0.4556, 0.0222]], "relaxed_in": "r²SCAN", "starting_structure": "a calculated one from the Materials Project"}, "ground_state": {"method": "r²SCAN", "program": "dft", "energy_above_hull_meV_per_atom": 0, "magnetic_order": "none"}, "run_times": {"this_property": ["r²SCAN relaxation in a fixed cell for the elastic constants, 7 runs (28 atoms, 96 k-points): from 9 s (2 steps) to 22 s (5 steps) on 16 vCPUs (AMD EPYC), summing to 1.9 min."]}}